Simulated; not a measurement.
{"formula": "Yb7Ni4Sn13", "space_group": "P4/m", "property": "plasma frequency and Fermi velocity", "method": {"name": "r²SCAN", "program": "The DFT code and BoltzTraP2 26.3.1", "known_error": "In our tests on 28 metals, its plasma frequencies missed the measured ones by 13% in the median and were mostly too high, most of all in the magnets Fe and FeSn, at 1.7 and 2.6 times the measured."}, "notes": ["BoltzTraP2 interpolated the bands from 399 irreducible k-points. The sums over the Fermi surface are at 300 K, without spin–orbit coupling. The plasma frequency is Drude's, unscreened. All electrons are taken to have one mean free path λ, which isn't calculated. Correlations that make electrons heavier are left out.", "The remaining notes are on the crystal's structure and ground state.", "r²SCAN binds trivalent Yb too weakly, by about 0.6 eV for each Yb atom beyond its usual error, and divalent YbCl₂ by 0.4, in our tests against measurement. It also puts Yb's filled 4f levels too high, which narrows the gap of a compound of divalent Yb or closes it."], "caution": "The crystal's structure or ground state is in some doubt; see the notes after the results.", "values": {"plasma_frequency_eV": 2.32, "rms_fermi_velocity_1e5_m_per_s": 2.59, "resistivity_times_mean_free_path_1e-16_ohm_m2": 26.5, "lowest_plasma_frequency_eV": 1.72, "highest_plasma_frequency_eV": 3.2, "resistivity_times_mean_free_path_along_best_axis_1e-16_ohm_m2": 15.1, "resistivity_times_mean_free_path_along_worst_axis_1e-16_ohm_m2": 42.5}, "structure": {"cell": {"a": 11.143, "c": 4.496}, "sites": [["Yb", "1a", 0, 0, 0], ["Yb", "2f", 0, 0.5, 0.5], ["Yb", "4k", 0.3276, 0.3396, 0.5], ["Ni", "4j", 0.1216, 0.7254, 0], ["Sn", "1c", 0.5, 0.5, 0], ["Sn", "4j", 0.1095, 0.2864, 0], ["Sn", "4j", 0.2151, 0.5204, 0], ["Sn", "4k", 0.0773, 0.8095, 0.5]], "relaxed_in": "r²SCAN", "starting_structure": "a calculated one from the Materials Project"}, "ground_state": {"method": "r²SCAN", "program": "dft", "energy_above_hull_meV_per_atom": 0, "magnetic_order": "none"}, "notes_on_the_results": {"notes": ["The plasma frequency is 1.72 eV in the ab plane and 3.20 along c, with a root mean square of 2.32. On their own k-mesh, these sums have 0.71 states per eV and atom at the Fermi level.", "The resistivity times λ is 42.5 × 10⁻¹⁶ Ω m² in the ab plane and 15.1 along c, with a harmonic mean of 26.5.", "The remaining notes are on the crystal's structure and ground state.", "Spin–orbit coupling takes the ground state's density of states at the Fermi level from 0.71 to 2.30 per eV per atom. So large a change may come from a sharp peak, and is then unreliable."]}, "run_times": {"this_property": ["r²SCAN single point with band energies, 7 runs (24 atoms, 80 k-points): from 20 s (bands at 24 k-points) to 3.5 min (bands at 320 k-points) on 16 vCPUs (Intel Xeon), summing to 14 min.", "BoltzTraP2, band interpolation and Boltzmann transport, 4 runs (24 atoms): from 6 s (54 bands, 24 irreducible k-points) to 12 s (55 bands, 399 irreducible k-points) on 4 vCPUs (Intel Xeon), summing to 34 s.", "Together these used 3.7 vCPU-hours."]}}